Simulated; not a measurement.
{"formula": "MnCoRuZn", "space_group": "F-43m", "property": "orbital make-up of the electronic states", "method": {"name": "r²SCAN, with Löwdin's projections of the states", "program": "our DFT code", "known_error": "In our tests on 61 crystals, our DFT code and VASP agreed within 0.05 eV on a centre and 1 point on a share nine times in ten, but another choice of orbitals often changes a share by 10 to 60% of itself, and typically moves a centre by 0.1 eV, or by 0.3 for an early metal's d and 0.7 for a metal's p."}, "notes": ["Our DFT code projects the states on free atoms' orbitals, made orthogonal by Löwdin's method, and our own script averages over energy, so counts and shares are approximate.", "A shell's centre is the mean energy of the middle 80% of its filled states, over all its element's atoms, and its marks are the means around their 10% and 90% points. Its count includes its share of the bonds, so a formally empty shell has one too.", "In our tests against measurement (in arXiv:1505.05245 and arXiv:2007.11150), r²SCAN put the d states of Zn and Cd 1.6 to 3.2 eV too high.", "Energies are from the Fermi level, and states are counted down to −12 eV, or −17 for Zn 3d. A shell may have gaps between its marks, so its centre is a mean and needn't be a level. Weight in a distant band can pull a mark far out, and the centre too.", "Densities of states are of both spins, and are converged to about 5%, except beside narrow peaks and in dips. Those at the Fermi level are averaged over about 0.1 eV, so beside a steep edge they take in its tail.", "The rest of the states lies in shells that aren't named, such as most elements' outer s, or in no orbital, as between the atoms. Most metals' empty p shells aren't projected on, so their neighbours' counts and shares take in part of that weight.", "The remaining notes are on the crystal's structure and ground state.", "r²SCAN puts the magnetic metals Cr, Fe and Co too low in energy beside many of their compounds, so one that has been made can seem unstable, most of all where that element is among its competing phases.", "r²SCAN can give a metal moments that are too large, or that the real one lacks, and can choose the wrong order."], "caution": "The crystal's structure or ground state is in some doubt; see the notes after the results.", "values": {"filled_shells": {"Mn 3d": {"electrons_per_atom": 5.6, "centre_eV": -2.5, "lower_mark_eV": -4.3, "upper_mark_eV": -0.8}, "Co 3d": {"electrons_per_atom": 7.8, "centre_eV": -2.05, "lower_mark_eV": -3.9, "upper_mark_eV": -0.5}, "Ru 4d": {"electrons_per_atom": 7.7, "centre_eV": -2.37, "lower_mark_eV": -5.0, "upper_mark_eV": -0.6}, "Zn 3d": {"electrons_per_atom": 9.9, "centre_eV": -7.03, "lower_mark_eV": -7.2, "upper_mark_eV": -6.3}}, "states_at_the_fermi_level_per_eV_per_atom": 0.82, "mean_states_per_eV_per_atom_in_ranges_from_the_fermi_level": {"−1.5 to 0 eV": 1.26, "−0.3 to 0 eV": 0.9, "0 to 0.3 eV": 0.63, "0 to 1.5 eV": 0.56}, "shares_at_the_fermi_level_percent": {"Co 3d": 40, "Ru 4d": 31, "Mn 3d": 16, "Zn 3d": 1, "the rest": 11}, "states_at_the_fermi_level_per_eV_per_atom_of_its_element": {"Mn 3d": 0.53, "Co 3d": 1.32, "Ru 4d": 1.03, "Zn 3d": 0.031}}, "structure": {"cell": {"a": 5.866}, "sites": [["Mn", "4a", 0, 0, 0], ["Co", "4c", 0.25, 0.25, 0.25], ["Ru", "4d", 0.75, 0.75, 0.75], ["Zn", "4b", 0.5, 0.5, 0.5]], "relaxed_in": "r²SCAN", "starting_structure": "a calculated one from the Open Quantum Materials Database"}, "ground_state": {"method": "r²SCAN", "program": "our DFT code", "energy_above_hull_meV_per_atom": 137, "magnetic_order": "antiferromagnetic"}, "notes_on_the_results": {"notes": ["Within 1.5 eV of the Fermi level the density of states, per eV and atom and averaged over about 0.1 eV, is highest (1.81) at −1.45 eV. It stays above half of that from −2.43 to −0.38 eV, which reaches beyond those 1.5 eV. Within 1.5 eV of the Fermi level it is lowest (0.35) at +1.20 eV.", "The remaining notes are on the crystal's structure and ground state.", "In its magnetic order, a distortion strains the crystal by up to 0.9% and shifts atoms by up to 0.03 Å, which is averaged out in the structure that is given."]}, "run_times": {"this_property": ["Our DFT code, r²SCAN single point with density of states (8 atoms, 10×10×10 k-mesh, 19×19×19 k-mesh for the density of states, spin-polarised): 64 s on 16 vCPUs (AMD EPYC)."]}}